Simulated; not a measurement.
{"formula": "CsPaH2F8", "space_group": "P-3", "property": "band gap", "method": {"name": "HSE06, without phonons or spin–orbit coupling, but for the values that name the coupling", "program": "dft", "known_error": "In our three tests on gaps that end in an empty f level, HSE06 without spin–orbit coupling lay 0 to 1.1 eV above the measured optical gap."}, "notes": ["HSE06's band edges were sought on its k-mesh, at points where the ground state's bands lie at or near their edges, and where its own levels pointed to a narrower gap. So a place that symmetry doesn't fix is usually taken from those bands, and is only rough.", "The change that spin–orbit coupling makes to the gap is from HSE06 made self-consistent with it.", "Coordinates of k are in the reciprocal axes of the conventional cell.", "The remaining notes are on the crystal's structure and ground state.", "Few compounds of Pa have been made, so a missing competing phase is likelier than usual."], "values": {"band_gap_eV": 6.77, "gap_type": "indirect, but nearly direct", "valence_top_at": "M", "conduction_bottom_at": "near k = (0.67, −0.33, 0.42)", "least_direct_gap_eV": 6.78, "least_direct_gap_at": "M", "band_gap_with_spin_orbit_eV": 6.46, "least_direct_gap_with_spin_orbit_eV": 6.47}, "structure": {"cell": {"a": 5.214, "c": 8.421}, "sites": [["Cs", "1a", 0, 0, 0], ["Pa", "1b", 0, 0, 0.5], ["H", "2d", "1/3", "2/3", 0.2068], ["F", "2d", "1/3", "2/3", 0.0948], ["F", "6g", 0.0222, 0.3299, 0.347]], "relaxed_in": "r²SCAN", "starting_structure": "a calculated one from the Alexandria database"}, "ground_state": {"method": "r²SCAN", "program": "dft", "energy_above_hull_meV_per_atom": 49, "band_gap_eV": 4.88, "band_gap_with_spin_orbit_eV": 4.59, "magnetic_order": "none"}, "run_times": {"this_property": ["HSE06 single point with band energies, 2 runs (12 atoms, bands at 1 k-point): 17 s (24 k-points) and 30 s (32 k-points) on 16 vCPUs (Intel Xeon).", "HSE06+SOC single point with band energies (12 atoms, 32 k-points, bands at 1 k-point): 54 s on 16 vCPUs (AMD EPYC).", "Together these used 27 vCPU-minutes."]}}